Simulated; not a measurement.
{"formula": "CaPt2", "space_group": "P6_3/mmc", "property": "Bader charges", "method": {"name": "r²SCAN, with Bader's analysis of the density", "program": "our DFT code", "known_error": "In our tests on over 100 crystals, our DFT code's and VASP's mean charges of an element differed by 0.01 e in the median, and by about 0.3 e at most, in perchlorates, where our DFT code's match a calculation with all the electrons."}, "notes": ["Sites are numbered by element in the order of the structure's list, and are given only where an element's atoms differ by 0.05 e or more.", "A Bader charge is not an oxidation state: in a salt it's usually smaller, and in an alloy it also counts how the atoms share the space.", "Our own script averages the atoms' charges, and gives any maximum of the density on a bond between two like atoms of a non-metal or metalloid to those atoms.", "Electrons between the atoms, as in an electride, count as an atom's unless the density has a maximum there.", "The values leave out spin–orbit coupling.", "The remaining notes are on the crystal's structure and ground state.", "A real form can lie above another if it is made at high pressure or temperature. DFT can also misrank two forms, as r²SCAN puts rutile above anatase, and hcp Co above bcc."], "values": {"mean_charges_e": {"Ca": 1.42, "Pt": -0.71}, "charges_of_unlike_sites_e": {"Pt1": -0.67, "Pt2": -0.72}, "mean_basin_volumes_Å3": {"Ca": 12.8, "Pt": 21.7}}, "structure": {"cell": {"a": 5.396, "c": 8.921}, "sites": [["Ca", "4f", "1/3", "2/3", 0.0651], ["Pt", "2a", 0, 0, 0], ["Pt", "6h", 0.8312, 0.6624, 0.25]], "relaxed_in": "r²SCAN", "starting_structure": "a calculated one from the Materials Project"}, "ground_state": {"method": "r²SCAN", "program": "our DFT code", "energy_above_hull_meV_per_atom": 62, "magnetic_order": "none"}, "notes_on_the_results": {"notes": ["The remaining notes are on the crystal's structure and ground state.", "The crystal lies 62 meV per atom above another structure of this formula, one from the Materials Project in space group Fd-3m."]}, "run_times": {"this_property": ["Our DFT code, r²SCAN single point with Bader charges (12 atoms, 486 k-points): 31 s on 4 vCPUs (AMD EPYC)."]}}